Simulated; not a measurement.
{"title": "Hydrogen abstraction by a radical, on α-cristobalite SiO₂(101) with 4.9 single silanols per nm²: first Zr(NEtMe)₄ binds at O–H and loses NEtMe as HNEtMe; and in this step the radical NH₂ takes a hydrogen from the grafted group's NEtMe", "sort": "hydrogen abstraction by a radical", "process": "Steps of this sort occur in a plasma's half-cycle of atomic layer deposition. These molecules and this surface are one of many combinations that were calculated for comparison, and need not be a working process.", "equation": "O–Zr(NEtMe)₃* + NH₂ → O–Zr(NEtMe)₂(NMeCHMe)* + NH₃", "notation": "A star marks what is bound to the surface. The atoms before a grafted atom count the surface's hydrogens that its ligands have taken, and it may be bonded to more. NEtMe is ethylmethylamido.", "surface": "α-cristobalite SiO₂(101) with 4.9 single silanols per nm², carrying the product of O–H* + Zr(NEtMe)₄ → O–Zr(NEtMe)₃* + HNEtMe. Its Zr atom is bonded to one O and one OH of the face's own", "molecules": ["Zr(NEtMe)₄, tetrakis(ethylmethylamido)zirconium (TEMAZ)", "NH₂, amino radical"], "series": [{"series": "on α-cristobalite SiO₂(101) with 4.9 single silanols per nm²: first M(NEtMe)₄ binds at O–H and loses NEtMe as HNEtMe; and in this step the radical NH₂ takes a hydrogen from the grafted group's NEtMe", "what_changes": "the central atom M", "here": "Zr"}, {"series": "on α-cristobalite SiO₂(101) with 4.9 single silanols per nm²: first ZrL₄ binds at O–H and loses L as HL; and in this step the radical NH₂ takes a hydrogen from the grafted group's L", "what_changes": "the ligand L", "here": "NEtMe"}, {"series": "on α-cristobalite SiO₂(101) with 4.9 single silanols per nm²: first Zr(NEtMe)₄ binds at O–H and loses NEtMe as HNEtMe; and in this step the radical R takes a hydrogen from the grafted group's NEtMe", "what_changes": "the radical R", "here": "NH₂"}], "method": {"slab": "The slab was cut from the bulk crystal, with two sheets of tetrahedra. Its lowest layers are held at the bulk's places, and their cut bonds are capped with H. Its top was annealed with the learned potential PET-MAD-S 1.6, and r²SCAN+rVV10 then chose among several forms. The cell has r²SCAN+rVV10's own lattice constants. For this record DFT relaxed all but the 40 held atoms of the slab's 148 (ZrSi₃₂C₉H₃₉N₃O₆₄), in a periodic cell of 12.86 by 12.86 Å at 99° (1.63 nm²) that is 27.5 Å high. Any DFT that went into making the slab beforehand, as for its lattice constants, was done in our DFT code, another plane-wave PAW code.", "dft": "Plane-wave PAW DFT in VASP 6.6.1, with a cutoff of 500 eV, the Γ point alone, Gaussian smearing of 0.01 eV and a dipole correction. Each gas is one molecule in a box, at the same cutoff. The PAW datasets are VASP's C_GW_new, H_GW, N_GW_new, O_GW_new, Si and Zr_sv_GW, whose projectors are applied in real space on slabs. Structures were converged on r²SCAN+rVV10's own forces, to 0.03 eV/Å unless a doubt says otherwise, by our optimiser, in which a learned potential only chooses the next point. Each energy is then a single point from a fresh start, with its total moment held at a whole number. Where a closed shell on a slab had orbitals that polarise easily, or a narrow gap, a start with opposed moments was tried too, and a triplet if that won, if the gap was narrow or, in r²SCAN+rVV10, if one atom had filled and empty levels close together. A molecule with a small gap was tried at other total moments. Other methods began from r²SCAN+rVV10's moments, and on a slab kept an open shell's total. The lowest state is given, and that search can miss a lower one. The values in HSE06-D3(BJ), rev-vdW-DF2 and RPBE are such single points on r²SCAN+rVV10's structures, and not those methods' own minima or saddles. RPBE has no dispersion term, so can put a state that dispersion binds, as it does a large adsorbed molecule, far too high. Short launches in RPBE start each run, seed its spins, and print the charges of r²SCAN+rVV10's orbitals, which they then hold still. Their energies and forces, of which VASP can warn, aren't used.", "search": "The radical was set down by rule at the 2 most open sites, and the path was sought in DFT from there, with no wider search. Each saddle has a negative curvature in DFT, and was followed down on both sides. Another path, or another reaction altogether, may exist.", "zero_point_terms": "They are harmonic, from the vibrations of 11 atoms at and around the reacting bonds, with all the others held. Each is for r²SCAN+rVV10's own states, and needn't suit a method whose value is between others. DFT's are from central differences of 0.03 Å, which soften the turning of an X–H, so that a free H₂'s or HF's reads up to about 200i cm⁻¹. "}, "known_errors": ["This sort of step hasn't been checked against measurements. Where 17 of our saddles' energies from the gas were set against experiments, mostly for small molecules on silicon and metals, r²SCAN+rVV10 was off by 0.38 eV on average (70% of their mean size), and too low in 16. On the same structures the error was 0.30 eV (55%) in rev-vdW-DF2, 0.28 eV (51%) in RPBE. These checks, and any counts of repeated searches, are from calculations in our DFT code, another code. On our DFT code's structures for 81 cases, VASP's barriers and energies differed from that code's by a mean 0.016 eV in r²SCAN+rVV10 (1.4% of their mean size), by 0.009 eV or less in HSE06-D3(BJ) and RPBE (under 1%), and by 0.031 eV in rev-vdW-DF2 (3%). In the 38 quickest of 64 cases that were repeated whole, r²SCAN+rVV10's values differed by a median 0.013 eV (1%). But three of those searches ended with another path or site, and had values up to fourfold, or 1.5 eV, apart.", "In our DFT code, a finer k-mesh moved barriers and reaction energies by under 0.01 eV on average (under 1%), and by 0.17 eV at most.", "Energies are electronic ones, extrapolated to no smearing, with no zero-point, thermal or entropy terms and no spin–orbit coupling. They hold for this slab and coverage, and the slab's size wasn't varied for this case."], "doubts": ["Some of these results are doubtful; see the notes after them."], "reacting_bonds": {"site_and_mechanism": "from a CH₂ bonded to one C and one N", "bonds_to_form": ["N149–H120"], "bonds_to_break": ["C114–H120"]}, "outcome": "One saddle was found on the path. The path's largest rise is from the path's end to the products apart.", "values": [{"quantity": "barrier", "definition": "The energy of the saddle less that of the path's start.", "eV": {"r²SCAN+rVV10": 0.0, "HSE06-D3(BJ)": 0.01, "rev-vdW-DF2": -0.01, "RPBE": 0.0}, "agreement": "The slab's 3 methods with dispersion lie on both sides of zero, and span 0.02 eV.", "zero_point_term_to_add_eV": {"r²SCAN+rVV10": -0.01}}, {"quantity": "saddle's energy from the gas", "definition": "The energy of the saddle less that of the reactants apart. It's negative where the saddle lies below the gas's level.", "eV": {"r²SCAN+rVV10": -0.16, "HSE06-D3(BJ)": -0.1, "rev-vdW-DF2": -0.3, "RPBE": -0.13}, "agreement": "The slab's 3 methods with dispersion agree on the sign, and span 0.20 eV, or 125% of r²SCAN+rVV10's value. RPBE, without dispersion, has the same sign as r²SCAN+rVV10.", "zero_point_term_to_add_eV": {"r²SCAN+rVV10": 0.04}}, {"quantity": "reverse barrier", "definition": "The energy of the saddle less that of the path's end.", "eV": {"r²SCAN+rVV10": 0.84, "HSE06-D3(BJ)": 0.9, "rev-vdW-DF2": 0.8, "RPBE": 0.81}, "agreement": "The slab's 3 methods with dispersion span 0.10 eV, or 12% of r²SCAN+rVV10's value.", "zero_point_term_to_add_eV": {"r²SCAN+rVV10": -0.04}}, {"quantity": "largest rise", "definition": "Each method's own largest rise from one state to a later one, between the reactants and the products, among the states that it calculated. In r²SCAN+rVV10 it's from the path's end to the products apart.", "eV": {"r²SCAN+rVV10": 0.22, "HSE06-D3(BJ)": 0.2, "rev-vdW-DF2": 0.2, "RPBE": 0.0}, "agreement": "The slab's 3 methods with dispersion span 0.02 eV, or 9% of r²SCAN+rVV10's value.", "zero_point_term_to_add_eV": {"r²SCAN+rVV10": -0.04}}, {"quantity": "adsorption energy", "definition": "The energy of the path's start less that of the reactants apart. It's negative where the gas binds, before it reacts. That state is only where the aimed path led, and no other place was searched.", "eV": {"r²SCAN+rVV10": -0.16, "HSE06-D3(BJ)": -0.1, "rev-vdW-DF2": -0.29, "RPBE": -0.13}, "agreement": "The slab's 3 methods with dispersion agree on the sign, and span 0.19 eV, or 119% of r²SCAN+rVV10's value. RPBE, without dispersion, has the same sign as r²SCAN+rVV10.", "zero_point_term_to_add_eV": {"r²SCAN+rVV10": 0.05}}, {"quantity": "reaction energy", "definition": "The energy of the products apart less that of the reactants apart. It's negative where the step releases energy. The surface after was relaxed from this path's end, and may not be in its lowest form.", "eV": {"r²SCAN+rVV10": -0.78, "HSE06-D3(BJ)": -0.8, "rev-vdW-DF2": -0.9, "RPBE": -0.98}, "agreement": "The slab's 3 methods with dispersion agree on the sign, and span 0.12 eV, or 15% of r²SCAN+rVV10's value. RPBE, without dispersion, has the same sign as r²SCAN+rVV10.", "zero_point_term_to_add_eV": {"r²SCAN+rVV10": 0.04}}, {"quantity": "reaction energy to the lowest product found", "definition": "The same equation's energy, to the lowest product of a separate search over sites and conformers, which a learned potential proposed and DFT relaxed. No path to that product was calculated. This case's series take this value. Its route or site, before it relaxed: from a CH₂ bonded to one C and one N. In it C138 is bonded to H145, N139 and C137.", "eV": {"r²SCAN+rVV10": -0.95, "HSE06-D3(BJ)": -0.96, "rev-vdW-DF2": -1.11, "RPBE": -1.14}, "agreement": "The slab's 3 methods with dispersion agree on the sign, and span 0.16 eV, or 17% of r²SCAN+rVV10's value. RPBE, without dispersion, has the same sign as r²SCAN+rVV10."}, {"quantity": "reaction energy before anything leaves", "definition": "The energy of the path's end less that of the reactants apart.", "eV": {"r²SCAN+rVV10": -1.0, "HSE06-D3(BJ)": -1.0, "rev-vdW-DF2": -1.1, "RPBE": -0.94}, "agreement": "The slab's 3 methods with dispersion agree on the sign, and span 0.10 eV, or 10% of r²SCAN+rVV10's value. RPBE, without dispersion, has the same sign as r²SCAN+rVV10.", "zero_point_term_to_add_eV": {"r²SCAN+rVV10": 0.08}}, {"quantity": "desorption energy of what leaves", "definition": "The energy of the products apart less that of the path's end. It includes the surface's relaxation afterwards, and no barrier to it was searched for.", "eV": {"r²SCAN+rVV10": 0.22, "HSE06-D3(BJ)": 0.2, "rev-vdW-DF2": 0.2, "RPBE": -0.04}, "agreement": "The slab's 3 methods with dispersion agree on the sign, and span 0.02 eV, or 9% of r²SCAN+rVV10's value. RPBE, without dispersion, has the opposite sign to r²SCAN+rVV10.", "zero_point_term_to_add_eV": {"r²SCAN+rVV10": -0.04}}], "rate_constants": {"about": "log₁₀ of rates in s⁻¹ over one saddle at one site, by harmonic transition-state theory. Each takes its method's energies, and r²SCAN+rVV10's quantum vibrations of the atoms that the zero-point terms cover, with those under 50 cm⁻¹ raised to that. The spread is that of the methods with dispersion. It isn't the whole error, since tunnelling, other paths, anharmonic motion and the other atoms' entropy are left out. None is given where a barrier is too low for the theory, or from a molecule that the method binds by under 3kT. They haven't been checked against measurements, and aren't rates of growth or etching.", "tables": [{"of": "From the gas over the saddle. It's for a free site and an ideal gas at 1 Torr, and holds while adsorbed molecules mostly desorb again. None is given where they would mostly fill the site.", "rates": [{"celsius": 100, "log10_per_second": {"r²SCAN+rVV10": 4.9, "HSE06-D3(BJ)": 4.1, "rev-vdW-DF2": null, "RPBE": 4.6}}, {"celsius": 200, "log10_per_second": {"r²SCAN+rVV10": 4.6, "HSE06-D3(BJ)": 4.0, "rev-vdW-DF2": null, "RPBE": 4.3}}, {"celsius": 300, "log10_per_second": {"r²SCAN+rVV10": 4.5, "HSE06-D3(BJ)": 3.9, "rev-vdW-DF2": null, "RPBE": 4.2}}, {"celsius": 400, "log10_per_second": {"r²SCAN+rVV10": 4.4, "HSE06-D3(BJ)": 3.9, "rev-vdW-DF2": null, "RPBE": 4.2}}]}, {"of": "Backwards from the path's end over the saddle. The molecule can desorb instead, so this doesn't rank gases by how readily they react.", "rates": [{"celsius": 100, "log10_per_second": {"r²SCAN+rVV10": 1.1, "HSE06-D3(BJ)": 0.3, "rev-vdW-DF2": 1.7, "RPBE": null}, "spread_in_decades": 1.4}, {"celsius": 200, "log10_per_second": {"r²SCAN+rVV10": 3.4, "HSE06-D3(BJ)": 2.7, "rev-vdW-DF2": 3.8, "RPBE": null}, "spread_in_decades": 1.1}, {"celsius": 300, "log10_per_second": {"r²SCAN+rVV10": 4.8, "HSE06-D3(BJ)": 4.3, "rev-vdW-DF2": 5.2, "RPBE": null}, "spread_in_decades": 0.9}, {"celsius": 400, "log10_per_second": {"r²SCAN+rVV10": 5.9, "HSE06-D3(BJ)": null, "rev-vdW-DF2": null, "RPBE": null}}]}]}, "notes": ["HSE06-D3(BJ)'s exact exchange is on VASP's coarser grid (PRECFOCK = Fast). "], "states": {"about": "All of these are r²SCAN+rVV10's, unless a key names another method. An atom's number is its place in the cell, and a bonded neighbour is any atom within about 1.3 times the sum of the covalent radii, which at a saddle can be a mere contact. Energies count from the surface before the step, with any arriving gas far away. An imaginary wavenumber is from DFT's curvature along a direction that the optimiser's model gave, so its size is roughly a lower limit. Stiff vibrations are the harmonic ones above 1300 cm⁻¹, of the atoms around the reacting bonds alone. An atom's moment is that within its Voronoi cell. A slab's gap and edges are those of the whole thin slab at its k-points, surface states and underside included, so they aren't the material's own. Where a molecule has no bound empty level, its LUMO is a state of its box. The dipole is the whole cell's, and is positive where its positive end is on top. Bader's charges are from VASP's smooth valence density, in basins that critic2 found, and in tests lay up to 0.23 e from those of our DFT code (about 6% of Si's, and 10% of H's). ", "in_order": [{"state": "the surface before the step", "is": "a minimum", "lengths_Å": {"C114–H120": 1.1}, "bonded_neighbours_Å": {"C114": "H121 1.10, H120 1.10, N115 1.48, C113 1.52", "H120": "C114 1.10"}, "bader_charges_e": {"C114": 0.43, "H120": -0.01}, "gap_eV": {"r²SCAN+rVV10": 3.58, "HSE06-D3(BJ)": 4.36}, "band_edges_from_the_vacuum_eV": {"r²SCAN+rVV10": {"highest_filled": -4.76, "lowest_empty": -1.18}, "HSE06-D3(BJ)": {"highest_filled": -5.38, "lowest_empty": -1.03}}, "dipole_e_Å": 0.32}, {"state": "the arriving gas", "is": "a molecule of NH₂", "stiff_vibrations_per_cm": [1527, 3339, 3430], "bonded_neighbours_Å": {"N149": "H150 1.03, H151 1.03"}, "bader_charges_e": {"N149": -0.76}, "moments_muB": {"molecule": 1.0, "N149": 0.86}, "homo_lumo_gap_eV": {"r²SCAN+rVV10": 3.94, "HSE06-D3(BJ)": 5.16}}, {"state": "the path's start", "is": "a minimum", "energy_eV": -0.16, "lengths_Å": {"N149–H120": 1.87, "C114–H120": 1.13}, "bonded_neighbours_Å": {"C114": "H121 1.09, H120 1.13, N115 1.46, C113 1.53", "H120": "C114 1.13", "N149": "H150 1.03, H151 1.03"}, "bader_charges_e": {"C114": 0.37, "H120": 0.04, "N149": -0.9, "sum over the atoms from the gas": -0.11}, "moments_muB": {"cell": 1.0, "N149": 0.71}, "gap_eV": {"r²SCAN+rVV10": 1.57, "HSE06-D3(BJ)": 2.45}, "dipole_e_Å": 0.4}, {"state": "the saddle", "is": "a saddle", "energy_eV": -0.16, "lengths_Å": {"N149–H120": 1.8, "C114–H120": 1.14}, "angles_deg": {"C114–H120–N149": 175}, "bonded_neighbours_Å": {"C114": "H121 1.09, H120 1.14, N115 1.46, C113 1.52", "H120": "C114 1.14", "N149": "H150 1.03, H151 1.03"}, "bader_charges_e": {"C114": 0.33, "H120": 0.08, "N149": -0.91}, "moments_muB": {"cell": 1.0, "N149": 0.68}, "gap_eV": {"r²SCAN+rVV10": 1.67, "HSE06-D3(BJ)": 2.55}, "dipole_e_Å": 0.36}, {"state": "the path's end", "is": "a minimum", "energy_eV": -1.0, "lengths_Å": {"N149–H120": 1.02, "C114–H120": 2.24}, "bonded_neighbours_Å": {"C114": "H121 1.08, N115 1.40, C113 1.49", "H120": "N149 1.02", "N149": "H151 1.02, H150 1.02, H120 1.02"}, "bader_charges_e": {"C114": 0.34, "H120": 0.43, "N149": -1.28}, "moments_muB": {"cell": 1.0, "C114": 0.54, "N115": 0.12}, "gap_eV": {"r²SCAN+rVV10": 1.77, "HSE06-D3(BJ)": 2.46}, "dipole_e_Å": 0.27}, {"state": "the surface after the step", "is": "a minimum", "stiff_vibrations_per_cm": [1367, 1398, 1455, 1473, 2911, 3028, 3098, 3180], "bonded_neighbours_Å": {"C114": "H121 1.08, N115 1.40, C113 1.49"}, "bader_charges_e": {"C114": 0.35}, "moments_muB": {"cell": 1.0, "C114": 0.6}, "gap_eV": {"r²SCAN+rVV10": 1.77, "HSE06-D3(BJ)": 2.41}, "band_edges_from_the_vacuum_eV": {"r²SCAN+rVV10": {"highest_filled": -3.17, "lowest_empty": -1.4}, "HSE06-D3(BJ)": {"highest_filled": -3.62, "lowest_empty": -1.22}}, "dipole_e_Å": 0.19}, {"state": "the leaving gas", "is": "a molecule of NH₃", "lengths_Å": {"N149–H120": 1.01}, "stiff_vibrations_per_cm": [1665, 1666, 3450, 3571, 3574], "bonded_neighbours_Å": {"H120": "N149 1.01", "N149": "H150 1.01, H120 1.01, H151 1.01"}, "bader_charges_e": {"H120": 0.42, "N149": -1.24}, "homo_lumo_gap_eV": {"r²SCAN+rVV10": 6.21, "HSE06-D3(BJ)": 6.76}}]}, "structures": {"about": "Positions in Å of the reacting groups and the atoms that hold them, with the vacuum along +z. The slab is periodic in its plane, so two bonded atoms may be printed a cell apart. The minima and saddles are r²SCAN+rVV10's.", "the path's start": "C113 2.01 15.90 17.24; C114 2.24 14.39 17.18; N115 2.72 13.87 15.90; H120 3.00 14.13 17.98; H121 1.32 13.87 17.45; N149 4.33 13.97 19.28; H150 4.32 14.98 19.48; H151 3.65 13.60 19.95", "the saddle": "C113 1.97 15.90 17.23; C114 2.15 14.38 17.17; N115 2.70 13.85 15.92; H120 2.85 14.10 18.02; H121 1.20 13.89 17.37; N149 3.96 13.80 19.40; H150 3.85 14.76 19.76; H151 3.24 13.29 19.93", "the path's end": "C113 2.20 15.91 17.18; C114 2.09 14.43 16.97; N115 2.84 13.75 16.00; H120 2.89 13.33 18.74; H121 1.16 13.95 17.24; N149 3.27 12.67 19.43; H150 4.03 13.15 19.90; H151 2.54 12.54 20.13"}, "notes_on_the_results": {"doubts": ["At the saddle none of the step's own bonds is clearly forming or breaking: each is either well beyond a bond's length or little changed by the unstable mode, in which H151 moves most. So it's either a very loose saddle or that of another motion on the way, such as a group's turning. Values that rest on it are this path's, and a better path may lie lower.", "The radical takes a hydrogen bond from a surface OH neither at the path's start nor at its top saddle. "]}, "run_times": ["search for the lowest product with the learned potential PET-MAD and D3(BJ), 2 runs (151 to 161 atoms): 914 to 1,404 s each on 16 vCPUs (AMD EPYC).", "first guesses at the step's saddles with the learned potential PET-MAD and D3(BJ) (161 atoms): 846 s on 16 vCPUs (AMD EPYC).", "relaxations with a learned potential, and not DFT (148 atoms): 65 s on one shared H100.", "checks of the proposed structures with the learned potential PET-MAD and D3(BJ) (161 atoms): 88 s on 8 vCPUs (AMD EPYC).", "r²SCAN+rVV10 relaxation in VASP, with the learned potential PET-MAD choosing the steps (112 atoms): 765 s on 16 vCPUs (AMD EPYC).", "r²SCAN+rVV10 single point in VASP, after a rough start in RPBE, 14 runs (112 to 151 atoms): 283 to 1,259 s each on 32 vCPUs (AMD EPYC, Intel Xeon).", "r²SCAN+rVV10 relaxation of a molecule in VASP, with the learned potential PET-MAD choosing the steps, 3 runs (3 to 49 atoms): 95 to 4,454 s each on 8 vCPUs (AMD EPYC, Intel Xeon).", "r²SCAN+rVV10 single point of a molecule in VASP, after a rough start in RPBE, 3 runs (3 to 49 atoms): 105 to 6,164 s each on 8 vCPUs (AMD EPYC).", "r²SCAN+rVV10 relaxation in VASP, with the learned potential PET-MAD choosing the steps, 10 runs (147 to 148 atoms): 612 to 2,938 s each on 32 vCPUs (AMD EPYC, Intel Xeon).", "r²SCAN+rVV10 search for saddles and their ends in VASP, with the learned potential PET-MAD choosing the steps (151 atoms): 13,334 s on 32 vCPUs (AMD EPYC).", "rev-vdW-DF2 single point in VASP, after a rough start in RPBE, 6 runs (147 to 151 atoms): 490 to 1,012 s each on 16 vCPUs (AMD EPYC, Intel Xeon).", "RPBE single point in VASP, after a rough start in RPBE, 6 runs (147 to 151 atoms): 457 to 711 s each on 16 vCPUs (AMD EPYC, Intel Xeon).", "HSE06-D3(BJ) single point in VASP, after a rough start in RPBE, 6 runs (147 to 151 atoms): 1,063 to 2,302 s each on 32 vCPUs (AMD EPYC, Intel Xeon).", "rev-vdW-DF2 single point of a molecule in VASP, after a rough start in RPBE, 2 runs (3 to 4 atoms): 37 to 164 s each on 8 vCPUs (AMD EPYC).", "RPBE single point of a molecule in VASP, after a rough start in RPBE, 2 runs (3 to 4 atoms): 13 to 84 s each on 8 vCPUs (AMD EPYC, Intel Xeon).", "HSE06-D3(BJ) single point of a molecule in VASP, after a rough start in RPBE, 2 runs (3 to 4 atoms): 23 to 76 s each on 8 vCPUs (AMD EPYC, Intel Xeon).", "r²SCAN+rVV10 force constants by finite differences in VASP, 5 runs (147 to 151 atoms): 4,325 to 16,743 s each on 32 vCPUs (AMD EPYC, Intel Xeon).", "r²SCAN+rVV10 force constants by finite differences in VASP, 2 runs (3 to 4 atoms): 439 to 2,277 s each on 8 vCPUs (AMD EPYC, Intel Xeon)."]}